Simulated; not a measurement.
{"formula": "Ce3ThO8", "space_group": "Pm-3m", "property": "band gap under pressure", "method": {"name": "r²SCAN, from cells of slightly less and more volume with the shape and atoms relaxed, at 0 K", "program": "dft", "known_error": "In our tests of r²SCAN on nine mostly stiff crystals without moments, the gap's dE/d ln V was on average 1.0 eV from the measured one and its dE/dP 7 meV per GPa, though a soft crystal's error per GPa can be many times that."}, "notes": ["The slopes leave out spin–orbit coupling, which can change them.", "The remaining notes are on the crystal's structure and ground state.", "The gap in r²SCAN is typically 20 to 30% too narrow, by our tests.", "With spin–orbit coupling a gap in r²SCAN is usually too narrow, so it needn't be nearer the real one than the gap without."], "structure": {"cell": {"a": 5.481}, "sites": [["Ce", "3c", 0, 0.5, 0.5], ["Th", "1a", 0, 0, 0], ["O", "8g", 0.2523, 0.2523, 0.2523]], "relaxed_in": "r²SCAN", "starting_structure": "a calculated one from the Alexandria database"}, "values": {"gap_slope_with_pressure_meV_per_GPa": 15.3, "gap_slope_with_log_volume_eV": -2.94, "least_direct_gap_slope_with_log_volume_eV": -3.13, "hydrostatic_bulk_modulus_GPa": 193}, "ground_state": {"method": "r²SCAN", "program": "dft", "energy_above_hull_meV_per_atom": 7, "band_gap_eV": 1.98, "band_gap_with_spin_orbit_eV": 1.8, "magnetic_order": "none"}, "notes_on_the_results": {"notes": ["With 2% less and more volume (steps of 0.02 in ln V), and the shape and atoms relaxed, the pressure changes by +4.02 and −3.68 GPa, which is a bulk modulus of 193 GPa.", "The r²SCAN gap changes by +59 meV when squeezed and by −59 meV when stretched, so dE/d ln V is −2.94 eV and dE/dP is 15.3 meV per GPa.", "The least direct gap changes by +63 meV when squeezed and by −63 meV when stretched, so its dE/d ln V is −3.13 eV and its dE/dP is 16.3 meV per GPa."]}, "run_times": {"this_property": ["r²SCAN relaxation in a fixed cell, 3 runs (12 atoms, 256 k-points): from 7 s (1 step) to 11 s (3 steps) on 4 vCPUs (AMD EPYC), summing to 28 s.", "r²SCAN single point with band energies, 3 runs (12 atoms, 54 k-points, bands at 18 k-points): 6 to 8 s each on 4 vCPUs (AMD EPYC), summing to 21 s.", "Together these used 3.3 vCPU-minutes."]}}